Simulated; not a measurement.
{"formula": "Ca2MgNi9", "space_group": "R-3m", "property": "Bader charges", "method": {"name": "r²SCAN, with Bader's analysis of the density", "program": "our DFT code", "known_error": "In our tests on over 100 crystals, our DFT code's and VASP's mean charges of an element differed by 0.01 e in the median, and by about 0.3 e at most, in perchlorates, where our DFT code's match a calculation with all the electrons."}, "notes": ["Sites are numbered by element in the order of the structure's list, and are given only where an element's atoms differ by 0.05 e or more.", "A Bader charge is not an oxidation state: in a salt it's usually smaller, and in an alloy it also counts how the atoms share the space.", "Our own script averages the atoms' charges, and gives any maximum of the density on a bond between two like atoms of a non-metal or metalloid to those atoms.", "Electrons between the atoms, as in an electride, count as an atom's unless the density has a maximum there.", "The remaining notes are on the crystal's structure and ground state.", "r²SCAN can give a metal moments that are too large, or that the real one lacks, and can choose the wrong order."], "caution": "The crystal's structure or ground state is in some doubt; see the notes after the results.", "values": {"mean_charges_e": {"Ca": 1.25, "Mg": 1.61, "Ni": -0.46}, "charges_of_unlike_sites_e": {"Ni1": -0.59, "Ni2": -0.37, "Ni3": -0.46}, "mean_basin_volumes_Å3": {"Ca": 12.2, "Mg": 6.2, "Ni": 14.9}}, "structure": {"cell": {"a": 4.857, "c": 24.135}, "sites": [["Ca", "6c", 0, 0, 0.1385], ["Mg", "3a", 0, 0, 0], ["Ni", "3b", 0, 0, 0.5], ["Ni", "6c", 0, 0, 0.3325], ["Ni", "18h", 0.1658, 0.8342, 0.4129]], "relaxed_in": "r²SCAN", "starting_structure": "a calculated one from the Open Quantum Materials Database"}, "ground_state": {"method": "r²SCAN", "program": "our DFT code", "energy_above_hull_meV_per_atom": 56, "magnetic_order": "ferromagnetic", "kind_of_order_is_decided_in_this_method": false}, "notes_on_the_results": {"notes": ["The remaining notes are on the crystal's structure and ground state.", "The magnetic order is undecided, since the lowest states are too close to rank with confidence."]}, "run_times": {"this_property": ["Our DFT code, r²SCAN single point with Bader charges (12 atoms, 578 k-points, spin-polarised): 36 s on 16 vCPUs (AMD EPYC)."]}}